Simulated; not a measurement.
{"formula": "Ca2Pt4Ge3Bi", "space_group": "P-4m2", "property": "electric field gradients and quadrupole couplings", "method": {"name": "r²SCAN", "program": "dft", "known_error": "These runs use's own PAW data, which differ from the ground state's."}, "notes": ["Spin–orbit coupling is left out, which can move the gradients at and beside Pt and Bi. In our tests it moved some heavy elements' by next to nothing, and Bi's in Bi₂Se₃ by over half."], "values": {"sites": {"Ca": {"Vzz_1e21_V_per_m2": 1.02, "asymmetry": 0.27, "isotope": "43Ca", "quadrupole_coupling_size_MHz": 1.01, "highest_NQR_line_MHz": 0.214}, "Pt1": {"Vzz_1e21_V_per_m2": 9.84, "asymmetry": 0.0}, "Pt2": {"Vzz_1e21_V_per_m2": 10.8, "asymmetry": 0.0}, "Pt3": {"Vzz_1e21_V_per_m2": -11.3, "asymmetry": 0.15}, "Ge1": {"Vzz_1e21_V_per_m2": -6.74, "asymmetry": 0.0, "isotope": "73Ge", "quadrupole_coupling_size_MHz": 31.9, "highest_NQR_line_MHz": 5.32}, "Ge2": {"Vzz_1e21_V_per_m2": -4.63, "asymmetry": 0.03, "isotope": "73Ge", "quadrupole_coupling_size_MHz": 22.0, "highest_NQR_line_MHz": 3.66}, "Bi": {"Vzz_1e21_V_per_m2": -32.4, "asymmetry": 0.0, "Vzz_axis": "along c", "isotope": "209Bi", "quadrupole_coupling_size_MHz": 330, "highest_NQR_line_MHz": 55.0}}}, "structure": {"cell": {"a": 4.366, "c": 10.634}, "sites": [["Ca", "2g", 0, 0.5, 0.2352], ["Pt", "1a", 0, 0, 0], ["Pt", "1b", 0.5, 0.5, 0], ["Pt", "2g", 0, 0.5, 0.655], ["Ge", "1c", 0.5, 0.5, 0.5], ["Ge", "2g", 0, 0.5, 0.881], ["Bi", "1d", 0, 0, 0.5]], "relaxed_in": "r²SCAN", "starting_structure": "a calculated one from the Alexandria database"}, "ground_state": {"method": "r²SCAN", "program": "dft", "energy_above_hull_meV_per_atom": 88, "magnetic_order": "none"}, "notes_on_the_results": {"notes": ["The gradients are for atoms at rest. Vzz is the tensor's principal value of largest size. A coupling is the size of eQVzz/h, for the isotope's tabulated quadrupole moment Q (Stone, IAEA, INDC(NDS)-0833, 2021, and for Bi arXiv:2503.19488). A site's number counts its element's sites in the structure's order.", "By Löwdin's projections in the DFT code, Bi's p orbital along the axis of Vzz holds 1.23 electrons, and the two across it 0.99 each on average. These counts move charge from anions to cations, so they compare only between sites with like neighbours, and to about 0.03 electron. In our tests such counts followed large changes of a gradient, but not always those of about 10%.", "The gradient at Pt1, Pt2 and Pt3 is what is left of large parts that cancel.", "At Ca, Pt1, Pt2, Pt3, Ge1 and Ge2, a coarser mesh of k-points may change the gradient by up to a quarter, or by 0.04 × 10²¹ V/m² where it is small.", "We haven't compared a gradient at Pt1, Pt2 and Pt3 with measurement, so the known error doesn't cover it."]}, "run_times": {"this_property": ["r²SCAN single point with electric field gradients (10 atoms, 1,960 k-points): 3.5 min on 4 vCPUs (Intel Xeon).", "r²SCAN single point with electric field gradients on a coarser k-mesh as a check (10 atoms, 968 k-points): 2.0 min on 4 vCPUs (Intel Xeon).", "r²SCAN single point (10 atoms, 432 k-points): 65 s on 4 vCPUs (Intel Xeon).", "Together these used 27 vCPU-minutes."]}}